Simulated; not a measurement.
{"formula": "Hg2BeTe3", "space_group": "Cmc2_1", "property": "point defect", "of": {"defect": "Te vacancy", "site": ["Te", "8b", 0.1506, 0.1866, 0.391]}, "method": {"name": "HSE06 supercell at one k-point, with the atoms held where r²SCAN+rVV10 left them after a search in PBEsol, and corrected for its size", "program": "VASP 6.6.1, with our DFT code for the band gap and the permittivities, and pydefect 0.10.1 for the correction", "known_error": "Seven anion vacancies' levels were 0.5 eV from measured ones on average."}, "notes": ["Charges from +2 to −4 were calculated, in a supercell of 48 atoms whose images lie 10.5 Å apart. There, at one mean-value k-point, away from Γ, VASP relaxed 21 defect structures with PBEsol, and then, with r²SCAN+rVV10, the best at each charge that the defect held. A relaxation stops, often at its first step in the second functional, once it is predicted to gain under 4 meV more in the first or 8 meV in the second, and that gain is counted. One that runs out of steps may have up to 50 meV left. The size correction (after Kumagai and Oba) uses a static permittivity of 15.8 to 15.9 by axis. Of two sites it is on the one that is lowest at a charge of +2, by 0.39 eV in PBEsol. Its other charges were started only there, and on another site its levels may differ.", "The remaining notes are on the crystal's structure and ground state.", "Without spin–orbit coupling, a narrow gap in r²SCAN+rVV10 of a compound of Sb, Te, Hg or Tl can be too wide as well as too narrow.", "With spin–orbit coupling a gap in r²SCAN+rVV10 is usually too narrow, so it needn't be nearer the real one than the gap without."], "caution": "Some of these results are doubtful; see the notes after them.", "values": {"host_band_gap_eV": 1.22, "stable_charges": [2, 0, -2], "transition_levels": [{"charges": "+2/0", "above_valence_band_eV": 0.39, "below_conduction_band_eV": 0.83}, {"charges": "0/-2", "above_valence_band_eV": 1.05, "below_conduction_band_eV": 0.17}]}, "structure": {"cell": {"a": 13.102, "b": 7.596, "c": 7.195}, "sites": [["Hg", "8b", 0.1584, 0.1696, 0], ["Be", "4a", 0, 0.3459, 0.494], ["Te", "4a", 0, 0.3686, 0.8377], ["Te", "8b", 0.1506, 0.1866, 0.391]], "relaxed_in": "r²SCAN+rVV10", "starting_structure": "a calculated one from the Open Quantum Materials Database"}, "ground_state": {"method": "r²SCAN+rVV10", "program": "our DFT code", "energy_above_hull_meV_per_atom": 13, "magnetic_order": "none"}, "notes_on_the_results": {"notes": ["VASP then ran HSE06 on six of the defect's structures and on the perfect cell, with the atoms held. Those are the states that were stable in r²SCAN or might become so, and the hybrid hasn't tested any other charge. The valence-band top is the perfect cell's highest level, moved by r²SCAN's step from its k-point to the true top, and the gap of 1.2 eV is HSE06's by our DFT code. These values leave out spin–orbit coupling, which narrows the ground state's gap by 0.25 eV.", "As the Fermi level rises through the gap, the defect's charge goes from +2 to 0, then −2. (+2/0) lies 0.39 eV above the valence-band top and 0.83 eV below the conduction-band bottom. It takes more than one electron at once (negative U), and there the charge +1 lies 0.63 eV higher. (0/−2) lies 1.05 eV above the valence-band top and 0.17 eV below the conduction-band bottom. It takes more than one electron at once (negative U), and there the charge −1 lies 0.24 eV higher.", "Counting from the valence-band top, the study from r²SCAN+rVV10's energies, in the same gap, has (+2/0) at 0.10 eV; (0/−2) at 0.87 eV.", "At a charge of +2, its nearest Be (at first 2.43 Å away) moves about 0.6 Å outwards, and its 3 nearest Hg (at first 2.83 Å away) move about 0.6 Å outwards. At a charge of 0, one Hg atom nearby moves 2.3 Å, into the empty site, and then has 2 Hg at 3.13 Å, 1 Be at 3.45 Å and 2 Te at 3.67 Å. At a charge of −2, one Hg atom nearby moves 2.1 Å towards the site, and then has 1 Be at 2.42 Å and 1 Hg at 2.96 Å, while one other Hg atom moves 1.8 Å.", "That near the conduction-band bottom, and at so high a charge, (0/−2) may not lie in the gap at all, given the error of the correction for the cell's size. Not every starting structure settled in the search for a distortion that traps an electron at a charge of +2, so a lower state at a charge of +1 may have been missed.", "At a charge of 0 it has in effect become Hg on Te's site beside a vacancy of Hg. No barrier to that change was calculated, so a plain vacancy may persist, with other levels. Only the nearest neighbours are listed, so longer bonds may be left out."]}, "run_times": {"this_property": ["Our DFT code, r²SCAN single point, 2 runs (12 atoms): 13 s (36 k-points) and 36 s (120 k-points) on 4 vCPUs (AMD EPYC).", "Our DFT code, r²SCAN single point with band energies (12 atoms, 72 k-points, bands at 76 k-points): 22 s on 16 vCPUs (Intel Xeon).", "Our DFT code, r²SCAN single point with band energies, 2 runs (12 atoms, bands at 4 k-points): 16 s (64 k-points) and 22 s (72 k-points) on 4 vCPUs.", "Our DFT code, HSE06 single point with band energies (12 atoms, 48 k-points, bands at 1 k-point): 4.3 min on 16 vCPUs (AMD EPYC).", "Our DFT code, r²SCAN DFPT Γ-point phonons, permittivity and Born charges with their ground state (12 atoms, 72 k-points, further k-points of its own for the field's response): 1.9 min on 16 vCPUs (AMD EPYC).", "pydefect, finite-size charge corrections, 32 runs: 2 to 5 s each on 4 vCPUs, summing to 82 s.", "Its runs, timed or not, include those on the perfect crystal, and the semilocal search for the defect's structures."]}}